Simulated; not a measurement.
{"formula": "RbEu2F7", "space_group": "Cmmm", "property": "relaxed structure and formation energy", "method": {"name": "r²SCAN", "program": "dft", "known_error": "On oxides and halides in our tests, it missed measured formation enthalpies by 0.07 eV per atom and volumes by 1% on average."}, "notes": ["A learned potential took the relaxation's first steps, and DFT finished it. No distortion of lower symmetry was looked for, except any that an order of spins or orbitals brings, so the crystal may be unstable against one.", "The hull is built from a list of measured and predicted phases of these elements, in the same method. Most of those were relaxed by a learned potential and then loosely by DFT, which in a few left the potential's cell as it was.", "A label such as F1 counts that element's sites, in the structure's order.", "The formation energy is relative to bcc Rb, distorted bcc Eu (antiferromagnetic in r²SCAN) and F₂ molecules.", "Our list of phases has no other structure of this formula, so none was compared.", "r²SCAN puts Eu's filled 4f levels too high, which narrows the gap of a compound of divalent Eu or closes it, and its volume can be 5% too small. It also binds trivalent Eu too weakly, by about 0.6 eV for each Eu atom beyond its usual error, in our test against measurement.", "Beside the open 4f shell of trivalent Ce, Eu or Yb, the gap in r²SCAN usually opens at the 4f levels, and was 4 to 8 times too narrow in our tests on five oxides.", "r²SCAN can choose the wrong magnetic order, or give one to a crystal that really has none."], "caution": "Some of these results are doubtful; see the notes after them.", "values": {"formation_energy_eV_per_atom": -3.754, "energy_above_hull_meV_per_atom": 58, "cohesive_energy_eV_per_atom": 4.88, "band_gap_eV": 0.83, "gap_is_direct": false, "least_direct_gap_eV": 0.88, "density_g_per_cm3": 4.7, "volume_Å3_per_atom": 18.47, "magnetic_order": "ferrimagnetic", "kind_of_order_is_decided_in_this_method": false, "net_moment_μB_per_formula_unit": 0.0, "dimensions_of_bonding": 3, "is_polar": false, "nearest_neighbours_Å": {"Eu–F": 2.23, "Rb–F": 3.1}, "neighbours": {"Rb": "10 F (8 at 3.10 and 2 at 3.31 Å)", "Eu": "7 F at 2.23 to 2.33 Å [EuF₇ pentagonal bipyramid]", "F1": "2 Eu at 2.23 Å (180° apart)", "F2": "2 Eu at 2.24 Å (167° apart) and 1 Rb at 3.31 Å", "F3": "2 Eu at 2.29 and 2.33 Å (112° apart) and 2 Rb at 3.10 Å"}, "shortest_distances_of_other_pairs_Å": {"Eu–Eu": 3.81}, "lowest_mixture_of_other_formulas": [{"formula": "RbEu3F10", "space_group": "Fm-3m", "share_of_atoms": 0.7, "formation_energy_eV_per_atom": -3.87, "structure_is_from": "the Materials Project"}, {"formula": "RbEuF4", "space_group": "Pnma", "share_of_atoms": 0.3, "formation_energy_eV_per_atom": -3.673, "structure_is_by_analogy": true}], "energy_above_that_mixture_meV_per_atom": 58}, "structure": {"cell": {"a": 7.144, "b": 11.596, "c": 4.458}, "sites": [["Rb", "2a", 0, 0, 0], ["Eu", "4j", 0, 0.3075, 0.5], ["F", "2c", 0.5, 0, 0.5], ["F", "4i", 0, 0.2853, 0], ["F", "8q", 0.1896, 0.1444, 0.5]], "relaxed_in": "r²SCAN", "before_relaxation": {"source": "a calculated one, made by putting other elements into a structure from the Materials Project or the Crystallography Open Database and relaxing it with the learned potential PET-OMat", "space_group": "Cmmm", "cell": {"a": 7.294, "b": 11.648, "c": 4.517}, "sites": [["Rb", "2a", 0, 0, 0], ["Eu", "4j", 0, 0.3061, 0.5], ["F", "2c", 0.5, 0, 0.5], ["F", "4i", 0, 0.2905, 0], ["F", "8q", 0.1892, 0.1442, 0.5]]}}, "notes_on_the_results": {"notes": ["Through its 7 F, Eu shares edges with 2 Eu, and corners with 3 Eu. That count leaves out Rb.", "Its Eu has a moment of about 6 μB, which marks it as trivalent, or nearly so. The real trivalent ion has no moment in its ground state, since its orbital moment, which is left out here, cancels its spin. r²SCAN also puts its one empty majority-spin 4f level at or just above the Fermi level, which closes any real gap or makes it far too narrow.", "The magnetic order is undecided, since the states that were compared may fill their orbitals differently. Its opposed Eu moments are equal, as in an antiferromagnet, and it counts as ferrimagnetic only because the cell that was calculated lacks the symmetry that relates their sites in the structure that is given.", "In its magnetic order, a distortion shifts atoms by up to 0.04 Å, which is averaged out in the structure that is given.", "The band gap runs from the top of the valence bands in the spin of the negative moments to the bottom of the conduction bands in the other. Its gap is called direct or indirect in the zone of the magnetic cell, which is twice as large as the crystal's primitive cell and folds its bands."]}, "run_times": {"relaxation_and_ground_state": ["r²SCAN single point, 8 runs (10 atoms, spin-polarised): from 14 s (48 k-points) to 4.7 min (120 k-points, light settings) on 4 vCPUs (AMD EPYC), summing to 8.4 min.", "r²SCAN single point, 16 runs (20 atoms, spin-polarised): from 11 s (60 k-points, light settings) to 12 min (126 k-points) on 16 vCPUs, summing to 22 min.", "r²SCAN relaxation, 6 runs (spin-polarised): from 30 s (10 atoms, 96 k-points, 5 steps) to 7.1 min (20 atoms, 60 k-points, 12 steps) on 16 vCPUs (AMD EPYC), summing to 21 min.", "r²SCAN relaxation, 2 runs (20 atoms, 126 k-points, spin-polarised): 8.3 min (5 steps) and 26 min (9 steps) on 32 vCPUs (AMD EPYC).", "r²SCAN relaxation, with its SCF unconverged (20 atoms, 126 k-points, spin-polarised): 7.1 min on 16 vCPUs (AMD EPYC).", "r²SCAN single point with band energies, 2 runs (20 atoms, 126 k-points, spin-polarised): 3.1 min (bands at 71 k-points) and 3.9 min (bands at 129 k-points) on 16 vCPUs (AMD EPYC).", "Together these used 34 vCPU-hours."]}}